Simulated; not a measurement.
{"formula": "LiV(PO4)F", "space_group": "P-1", "property": "dielectric response", "method": {"name": "r²SCAN+U (U = 1 eV on V) finite displacements for the vibrations and the Born charges, by forces and Berry phases, and HSE06 perturbation theory for the electronic permittivity, at 0 K, in its magnetic order", "program": "dft", "known_error": "In our tests of this method on magnetic insulators in which HSE06 gave a value, most of them with a U, the electronic permittivity was typically 5% from the measured one (12 crystals, whose mean errors reached 10%), and the static one typically 7% (15, many measured at room temperature, whose mean errors reached 21%)."}, "notes": ["Perturbation theory here doesn't take r²SCAN with spin, so the electronic permittivity is HSE06's, on the same structure.", "The indices and the reflectance, at normal incidence, hold well below the gap and above the vibrations, and the polarisability is by Clausius and Mossotti's relation. A single permittivity is a mean over directions, and the single index and the reflectance follow from the mean electronic permittivity. The principal indices are listed lowest first, and the birefringence is their spread.", "Tensors have x along a and y in the plane of a and b, and a Born tensor is that of the atom at its site's listed position, with a row for each direction of the field. An element's sites are numbered in the structure's order.", "The listed frequencies are harmonic, at Γ and transverse, with each degenerate set given once. Stability away from Γ wasn't calculated.", "The remaining notes are on the crystal's structure and ground state.", "In our tests on oxides, the gap in r²SCAN with a U missed measured ones by 0.5 eV on average, and was about as often too wide as too narrow.", "r²SCAN+U can choose the wrong magnetic order, or give one to a crystal that really has none."], "caution": "Some of these results are doubtful; see the notes after them.", "structure": {"cell": {"a": 5.157, "b": 5.307, "c": 7.282, "alpha": 106.8, "beta": 108.91, "gamma": 97.96}, "sites": [["Li", "2i", 0.268, 0.6173, 0.1886], ["V", "1a", 0, 0, 0], ["V", "1b", 0, 0, 0.5], ["P", "2i", 0.3217, 0.6403, 0.7648], ["O", "2i", 0.1236, 0.6623, 0.8878], ["O", "2i", 0.2487, 0.7847, 0.6096], ["O", "2i", 0.3101, 0.3405, 0.6581], ["O", "2i", 0.3685, 0.2424, 0.0782], ["F", "2i", 0.1357, 0.9297, 0.2649]], "relaxed_in": "r²SCAN+U (U = 1 eV on V)", "starting_structure": "a calculated one from the Materials Project"}, "values": {"static_permittivity": 8.44, "electronic_permittivity": 2.94, "ionic_permittivity": 5.5, "refractive_index": 1.71, "principal_refractive_indices": [1.646, 1.734, 1.761], "birefringence": 0.116, "reflectance_below_the_gap": 0.069, "electronic_polarisability_Å3_per_formula_unit": 8.18, "static_permittivity_tensor": [[7.87, 0.44, 0.79], [0.44, 8.68, 0.61], [0.79, 0.61, 8.78]], "electronic_permittivity_tensor": [[2.95, -0.01, 0.14], [-0.01, 3.05, 0.1], [0.14, 0.1, 2.82]], "born_charges_e": [{"site": "Li", "mean": 1.13, "tensor": [[1.21, -0.05, 0.02], [-0.04, 1.19, -0.03], [0.04, -0.03, 1.0]]}, {"site": "V1", "mean": 3.67, "tensor": [[4.48, 0.27, -0.06], [0.34, 3.26, 0.19], [0.45, 0.65, 3.28]]}, {"site": "V2", "mean": 3.82, "tensor": [[2.91, -0.34, 0.37], [0.02, 4.81, 0.25], [0.68, -0.07, 3.75]]}, {"site": "P", "mean": 4.1, "tensor": [[4.1, -0.02, 0.83], [-0.33, 4.14, 0.31], [-0.14, -0.06, 4.05]]}, {"site": "O1", "mean": -1.88, "tensor": [[-2.44, 0.32, 0.66], [0.26, -1.58, -0.21], [0.75, -0.22, -1.62]]}, {"site": "O2", "mean": -1.91, "tensor": [[-1.36, 0.65, -0.53], [0.61, -2.51, 0.89], [-0.41, 0.95, -1.86]]}, {"site": "O3", "mean": -1.98, "tensor": [[-1.39, -0.17, -0.4], [-0.04, -2.83, -1.08], [-0.24, -0.9, -1.73]]}, {"site": "O4", "mean": -2.06, "tensor": [[-2.92, -0.67, -1.12], [-0.6, -1.54, -0.47], [-0.94, -0.42, -1.71]]}, {"site": "F", "mean": -1.15, "tensor": [[-0.89, -0.02, 0.38], [-0.03, -0.91, 0.37], [0.37, 0.4, -1.66]]}], "infrared_active_frequencies_cm-1": [144, 149, 191, 235, 241, 250, 268, 296, 305, 320, 364, 384, 413, 456, 470, 489, 508, 561, 622, 640, 944, 996, 1021, 1058], "permittivity_that_each_adds": [0.15, 0.21, 0.28, 0.15, 0.1, 0.45, 0.4, 0.04, 0.4, 0.52, 0.52, 0.44, 0.24, 0.08, 0.36, 0.27, 0.07, 0.05, 0.02, 0.01, 0.19, 0.29, 0.06, 0.22], "other_optical_frequencies_cm-1": [120, 136, 174, 201, 224, 263, 283, 293, 305, 336, 403, 451, 464, 484, 571, 607, 633, 944, 1014, 1027, 1113], "highest_polar_longitudinal_frequency_cm-1": 1197}, "ground_state": {"method": "r²SCAN+U", "program": "dft", "energy_above_hull_meV_per_atom": 0, "magnetic_order": "ferromagnetic", "kind_of_order_is_decided_in_this_method": false}, "notes_on_the_results": {"notes": ["Of the 5.50 that the ions add to the mean permittivity, 0.52 comes from the vibration at 364 cm⁻¹ (kinetic energy 54% O and 29% V), 0.52 from that at 320 cm⁻¹ (50% V and 40% O) and 0.45 from that at 250 cm⁻¹ (42% Li, 27% O and 21% V). The lowest vibration that adds 0.1 or more is at 144 cm⁻¹ (70% O and 19% V), and adds 0.15. The polar vibrations' mean frequency, weighted by what each adds and taken over inverse squares, is 294 cm⁻¹.", "The lowest optical vibration's kinetic energy is 86% O, and the highest one's 64% O and 34% P.", "Where the gap without exact exchange is narrow or closed, as it is here, HSE06's electronic permittivity can be far off.", "The structure's symmetry forbids piezoelectricity.", "For comparison, the crystal was relaxed again and calculated wholly in PBEsol, with a U of 2.4 eV on V. Its volume there is 0.2% larger. Its gap on the k-mesh is then 1.38 eV. That gives a mean electronic permittivity of 3.40 and a static one of 9.09, with the lowest vibration at 114 cm⁻¹. That relaxation, and any run in PBEsol with phonons or Berry phases, count in this record's times, but not in its values.", "The remaining notes are on the crystal's structure and ground state.", "The magnetic order is undecided, since the lowest states are too close to rank with confidence.", "The gap depends on the order: in r²SCAN+U and on the same k-points, another state, with opposed spins and no net moment, has a gap that is 0.29 eV wider."]}, "run_times": {"this_property": ["r²SCAN+U finite-difference Γ-point phonons with their ground state (16 atoms, 84 k-points, spin-polarised): 29 min on 16 vCPUs (AMD EPYC).", "r²SCAN+U single point with Berry-phase polarisation, 49 runs (16 atoms, 144 k-points, spin-polarised): 13 to 35 s each on 16 vCPUs (AMD EPYC), summing to 20 min.", "HSE06 single point (16 atoms, 36 k-points, spin-polarised): 2.8 min on 16 vCPUs (AMD EPYC).", "HSE06 DFPT permittivity and Born charges with their ground state (16 atoms, 36 k-points, further k-points of its own for the field's response, spin-polarised): 4.1 min on 32 vCPUs (AMD EPYC).", "PBEsol+U single point, 4 runs (16 atoms, spin-polarised): from 10 s (40 k-points, light settings) to 21 s (60 k-points) on 4 vCPUs (AMD EPYC), summing to 57 s.", "PBEsol+U single point (16 atoms, 245 k-points, spin-polarised): 21 s on 16 vCPUs (AMD EPYC).", "PBEsol+U search for the lowest filling of the orbitals, 2 runs (16 atoms, 18 k-points, spin-polarised, light settings): 9 to 32 s each on 4 vCPUs (AMD EPYC).", "PBEsol+U relaxation (16 atoms, 60 k-points, spin-polarised, 6 steps): 10 s on 16 vCPUs (AMD EPYC).", "PBEsol+U single point with band energies, 3 runs (16 atoms, 245 k-points, spin-polarised): from 19 s (bands at 188 k-points) to 25 s (bands at 15 k-points) on 16 vCPUs, summing to 66 s.", "PBEsol+U DFPT Γ-point phonons, permittivity and Born charges with their ground state (16 atoms, 84 k-points, further k-points of its own for the field's response, spin-polarised): 90 s on 16 vCPUs (AMD EPYC).", "Together these used 17 vCPU-hours."]}}